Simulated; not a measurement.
{"material": "amorphous SiO₂/largely crystalline HfO₂ with an oxide layer of 75% Ta and 25% B", "family": "dipole layers between amorphous silica and largely crystalline hafnia", "design": {"dopant": "Ta", "codopant": "B", "share": 25}, "added_cations_1e14_per_cm2": {"B": 1.81, "Ta": 5.44}, "method": "Learned potentials made this structure. NEP89 quenched the two films, and PET-MAD relaxed them, and then, with every mass set to 25 u, melted the middle of the stack at 5000 K, held it at 3200 K for 4.5 ps, cooled it to 1400 K in 9 ps and then to 100 K, and relaxed it. r²SCAN at 500 eV (PAW, Γ point, dipole correction) then relaxed it for up to 12 steps, towards 0.12 eV/Å. Atoms tagged 0 stayed where the potentials put them, and those tagged 2 moved as one body. The undoped stacks' and crystalline oxides' values were calculated beforehand in the DFT code, with the same PAW files. A threshold shift is the vacuum step of a blank, which is the same stack with a layer of HfO₂, less this stack's.", "check_against_measurements": "This method missed its check: for six elements, differences between mean shifts were 0.32 V off, where 0.25 was allowed and predicting no change gives 0.44. That supports a large change's direction, and not its size. The other quantities are unchecked.", "limits": "There is no silicon channel, gate metal or fixed charge, and the layer was put at the interface by hand. The potentials have no explicit long-range electrostatics. PET-MAD's energies favour large dipoles more than r²SCAN's do, so it probably exaggerates differences between layers. The slab's free faces can set its gap. The melt's height is fixed by an assumed volume for each oxide, which the added thickness mostly repeats.", "note": "This is one small glass. Its step scatters from glass to glass by 0.6 to 1.2 V, depending on the layer, so only the mean of many is a prediction. A state's shares are as the DFT code divides it among the atoms, and another division would give other shares.", "zero_of_the_shifts": "The blank only adds HfO₂ to HfO₂, which should shift nothing, yet its vacuum step lies 0.26 ± 0.05 V from that of the stack with no layer, for an unknown cause. So the zero of these shifts is unsure by about that much, and those from the blank were mostly more negative than the measured ones. This layer's mean shift is negative from the blank and positive from the stack with no layer, so the calculation doesn't show which way it moves a threshold.", "threshold_shift_of_all_cells_V": {"mean": -0.189, "standard_error": 0.071, "cells": 127, "mean_from_the_stack_with_no_layer": 0.075}, "r2SCAN": {"vacuum_step_hafnia_less_silica_eV": -1.601, "slab_gap_eV": 4.036, "highest_filled_state_shares": {"Si": 0.0, "O": 0.95, "Hf": 0.01, "B": 0.0, "Ta": 0.04}, "lowest_empty_state_shares": {"Si": 0.01, "O": 0.36, "Hf": 0.03, "B": 0.0, "Ta": 0.6}, "threshold_shift_V": 0.073, "largest_force_left_eV_per_angstrom": 0.436, "dopants": {"B": {"effective_coordination_number": 2.93, "oxygen_bond_angstrom": 1.371, "share_of_its_oxygens_on_Si": 0.0, "share_of_its_oxygens_on_Hf": 0.83}, "Ta": {"effective_coordination_number": 5.08, "oxygen_bond_angstrom": 1.948, "share_of_its_oxygens_on_Si": 0.26, "share_of_its_oxygens_on_Hf": 0.35}}, "Si_O_Si_bridges": 44, "oxygens_on_one_Si": 8, "O_O_bonds": 0}, "structure_from_the_learned_potentials": {"cell_angstrom": [10.5, 10.5, 30.0], "elements": "Si O O O O O O O O O Si O Si O O Si Si Si O O O O Si O O O O O Si O O Si O O O Si Si O O O O O O O O Si O Si O O Si Si Si O Si Si Si Si O O Si O O Si O O O Si O O Si O O O Hf Hf Hf O O Hf Hf O O O O Hf O O O Hf O O Hf O O O Hf O O Hf Hf Hf O Hf O O O O Hf O Hf O O O Hf Hf O O O O Hf O Hf O Hf O O O O Hf O O O O O O O Hf O O O O Hf Hf O O O B O O O O B Ta O O O O Ta Ta Ta O Ta O O O O O Ta O", "tags": "10111111100010110000100100100100111111000100100010111111100011001100011121121111111122221112121212122121122122222111212221212212122211211121122211111111111111111111111111", "positions_angstrom": [[6.808, 4.199, 11.497], [1.604, 3.578, 8.866], [9.244, 1.356, 9.981], [10.104, 3.681, 10.636], [7.955, 5.227, 12.029], [8.068, 9.63, 10.027], [8.011, 9.833, 12.695], [5.989, 4.697, 10.226], [5.678, 9.645, 10.966], [5.848, 6.997, 9.229], [1.526, 3.075, 7.333], [8.261, 9.441, 5.602], [9.102, 2.497, 11.107], [1.726, 1.472, 7.268], [9.828, 7.139, 11.98], [8.719, 6.668, 16.569], [8.939, 3.014, 6.248], [4.393, 4.19, 7.275], [9.164, 0.213, 7.725], [5.529, 4.785, 6.216], [3.808, 0.846, 10.798], [5.599, 0.946, 6.43], [9.341, 0.075, 6.107], [2.204, 0.352, 12.95], [7.541, 5.536, 7.786], [2.897, 3.779, 6.669], [5.792, 3.926, 12.671], [0.413, 10.182, 5.845], [8.28, 0.438, 9.045], [1.882, 7.121, 12.349], [4.138, 5.215, 8.508], [7.196, 8.347, 6.234], [1.894, 4.802, 11.17], [7.2, 7.688, 11.73], [0.776, 9.244, 10.898], [0.713, 7.644, 11.336], [1.682, 8.79, 9.562], [2.472, 4.649, 16.587], [1.435, 9.415, 8.085], [3.192, 10.084, 6.197], [8.231, 4.339, 5.544], [3.403, 0.702, 15.351], [5.116, 2.912, 7.971], [6.744, 0.899, 8.76], [8.523, 6.624, 9.825], [7.1, 5.345, 6.226], [7.702, 2.66, 7.272], [7.386, 6.855, 8.73], [3.209, 8.882, 10.098], [7.171, 6.848, 5.546], [1.206, 3.57, 10.429], [4.924, 5.804, 9.766], [2.866, 1.466, 11.974], [7.537, 2.871, 11.002], [4.375, 10.008, 10.062], [8.394, 6.654, 11.429], [7.216, 9.281, 11.375], [1.708, 10.411, 6.829], [7.702, 8.119, 7.763], [9.097, 1.572, 5.456], [4.414, 3.834, 13.478], [3.451, 5.122, 13.26], [4.488, 10.1, 8.426], [6.295, 1.896, 7.568], [1.173, 7.223, 9.777], [3.671, 2.499, 12.947], [5.653, 8.899, 6.252], [4.717, 10.113, 6.817], [10.487, 3.394, 6.759], [1.684, 2.219, 11.172], [2.811, 5.847, 11.967], [4.019, 6.287, 10.985], [4.643, 6.008, 24.544], [3.525, 5.517, 20.129], [5.065, 6.175, 19.125], [6.082, 9.512, 23.017], [0.692, 3.762, 16.731], [3.267, 8.784, 14.77], [3.52, 2.731, 20.144], [7.9, 0.85, 20.354], [2.272, 7.963, 20.441], [6.292, 6.095, 20.924], [6.261, 2.408, 20.817], [3.959, 0.695, 18.885], [2.201, 6.01, 24.492], [0.831, 2.511, 23.012], [9.894, 9.51, 24.544], [4.967, 0.761, 22.726], [4.374, 3.322, 17.35], [5.147, 2.346, 18.978], [0.883, 7.922, 18.865], [10.216, 7.761, 22.729], [5.003, 9.472, 19.249], [4.968, 7.759, 22.73], [8.73, 2.677, 20.365], [10.217, 4.261, 22.728], [9.99, 9.479, 18.306], [2.201, 2.511, 24.485], [1.12, 9.561, 20.954], [8.748, 4.259, 24.121], [6.085, 2.51, 23.022], [7.538, 4.207, 20.472], [9.894, 6.01, 24.543], [7.636, 7.779, 20.431], [3.599, 9.589, 20.756], [4.967, 4.259, 22.729], [2.243, 0.758, 22.53], [4.851, 9.144, 17.209], [0.832, 6.011, 23.018], [2.201, 9.514, 24.49], [3.495, 4.258, 24.118], [7.452, 2.513, 24.5], [7.495, 4.256, 22.537], [4.677, 5.562, 17.102], [2.098, 4.144, 20.421], [10.393, 6.172, 18.978], [7.495, 0.766, 22.537], [1.132, 2.401, 20.944], [7.494, 7.76, 22.536], [4.642, 9.509, 24.541], [3.495, 0.758, 24.115], [0.839, 4.398, 18.783], [6.082, 6.009, 23.019], [9.928, 5.557, 16.924], [3.496, 7.759, 24.119], [7.452, 9.514, 24.49], [9.047, 0.824, 18.56], [2.245, 4.262, 22.531], [8.912, 9.333, 20.049], [8.746, 7.76, 24.12], [9.896, 2.509, 24.541], [10.216, 0.76, 22.726], [8.742, 5.919, 20.094], [6.111, 4.37, 19.041], [4.643, 2.508, 24.544], [10.441, 9.642, 14.312], [9.379, 2.406, 16.502], [2.399, 0.782, 20.387], [7.452, 6.011, 24.492], [6.419, 9.517, 20.878], [1.023, 6.097, 20.819], [2.244, 7.76, 22.535], [0.832, 9.51, 23.016], [8.748, 0.76, 24.12], [0.136, 3.703, 14.765], [8.771, 7.583, 15.236], [7.312, 5.834, 16.681], [1.372, 0.776, 17.459], [6.49, 9.198, 14.765], [9.029, 7.566, 17.944], [6.573, 0.701, 18.796], [1.101, 10.282, 16.538], [3.728, 4.503, 16.983], [9.045, 2.758, 14.535], [9.334, 2.251, 12.704], [1.582, 2.062, 17.183], [6.998, 2.876, 17.366], [6.097, 0.822, 16.25], [6.234, 4.269, 16.386], [7.907, 1.111, 16.976], [2.023, 10.101, 14.696], [8.693, 9.814, 16.645], [4.977, 9.924, 15.605], [7.595, 3.849, 14.938], [3.788, 7.801, 19.106], [1.191, 0.3, 18.754], [4.961, 3.903, 14.999], [6.364, 7.788, 18.948], [8.577, 9.453, 14.538], [8.284, 0.953, 14.891]]}, "structure_after_r2SCAN": {"cell_angstrom": [10.5, 10.5, 30.0], "elements": "Si O O O O O O O O O Si O Si O O Si Si Si O O O O Si O O O O O Si O O Si O O O Si Si O O O O O O O O Si O Si O O Si Si Si O Si Si Si Si O O Si O O Si O O O Si O O Si O O O Hf Hf Hf O O Hf Hf O O O O Hf O O O Hf O O Hf O O O Hf O O Hf Hf Hf O Hf O O O O Hf O Hf O O O Hf Hf O O O O Hf O Hf O Hf O O O O Hf O O O O O O O Hf O O O O Hf Hf O O O B O O O O B Ta O O O O Ta Ta Ta O Ta O O O O O Ta O", "tags": "10111111100010110000100100100100111111000100100010111111100011001100011121121111111122221112121212122121122122222111212221212212122211211121122211111111111111111111111111", "positions_angstrom": [[6.658, 4.195, 11.535], [1.604, 3.578, 8.866], [9.178, 1.426, 9.967], [10.05, 3.818, 10.539], [7.742, 5.269, 12.134], [8.05, 9.63, 10.014], [7.912, 9.912, 12.648], [5.567, 4.816, 10.583], [5.614, 9.722, 10.95], [5.848, 6.997, 9.229], [1.526, 3.075, 7.333], [8.261, 9.441, 5.602], [8.965, 2.685, 10.941], [1.726, 1.472, 7.268], [9.724, 7.107, 12.002], [8.244, 6.828, 16.473], [8.939, 3.014, 6.248], [4.393, 4.19, 7.275], [9.164, 0.213, 7.725], [5.529, 4.785, 6.216], [3.811, 1.023, 10.721], [5.599, 0.946, 6.43], [9.341, 0.075, 6.107], [2.131, 0.339, 12.748], [7.541, 5.536, 7.786], [2.897, 3.779, 6.669], [5.846, 3.491, 12.727], [0.413, 10.182, 5.845], [8.28, 0.438, 9.045], [1.759, 7.106, 12.358], [4.138, 5.215, 8.508], [7.196, 8.347, 6.234], [1.901, 4.787, 11.178], [7.113, 7.742, 11.714], [0.605, 9.236, 10.894], [0.594, 7.637, 11.333], [1.59, 8.835, 9.594], [2.006, 4.788, 16.472], [1.435, 9.415, 8.085], [3.192, 10.084, 6.197], [8.231, 4.339, 5.544], [3.484, 0.673, 14.98], [5.116, 2.912, 7.971], [6.744, 0.899, 8.76], [8.45, 6.562, 9.878], [7.1, 5.345, 6.226], [7.702, 2.66, 7.272], [7.386, 6.855, 8.73], [3.076, 9.091, 10.173], [7.171, 6.848, 5.546], [1.148, 3.618, 10.401], [4.788, 5.932, 9.765], [2.76, 1.536, 11.86], [7.462, 3.165, 10.608], [4.316, 10.12, 10.053], [8.269, 6.653, 11.479], [7.147, 9.327, 11.338], [1.708, 10.411, 6.829], [7.702, 8.119, 7.763], [9.097, 1.572, 5.456], [4.384, 3.808, 13.384], [3.71, 5.243, 12.998], [4.488, 10.1, 8.426], [6.295, 1.896, 7.568], [1.122, 7.248, 9.785], [3.425, 2.622, 12.863], [5.653, 8.899, 6.252], [4.717, 10.113, 6.817], [10.487, 3.394, 6.759], [1.516, 2.209, 11.09], [2.784, 5.938, 11.868], [3.754, 6.599, 10.764], [3.832, 6.135, 24.443], [2.961, 5.166, 19.618], [4.431, 6.262, 18.907], [5.27, 9.638, 22.916], [0.235, 3.924, 16.654], [3.148, 8.728, 14.642], [2.73, 2.651, 20.252], [7.049, 0.943, 20.295], [1.514, 8.136, 20.365], [5.506, 6.163, 20.793], [5.444, 2.715, 20.745], [3.09, 0.794, 18.702], [1.39, 6.137, 24.392], [0.02, 2.637, 22.911], [9.082, 9.637, 24.443], [4.156, 0.888, 22.625], [3.875, 3.425, 17.271], [4.272, 2.421, 18.989], [0.22, 7.989, 18.784], [9.404, 7.887, 22.628], [4.249, 9.608, 19.154], [4.157, 7.886, 22.63], [7.954, 2.734, 20.322], [9.406, 4.388, 22.627], [9.332, 9.571, 18.459], [1.39, 2.637, 24.384], [0.238, 9.706, 20.763], [7.936, 4.385, 24.02], [5.273, 2.637, 22.921], [6.845, 4.312, 20.357], [9.082, 6.136, 24.443], [6.87, 7.858, 20.355], [2.765, 9.762, 20.638], [4.156, 4.386, 22.629], [1.431, 0.884, 22.429], [4.315, 9.229, 17.141], [0.021, 6.138, 22.917], [1.39, 9.64, 24.39], [2.684, 4.384, 24.017], [6.641, 2.639, 24.399], [6.684, 4.382, 22.436], [4.196, 5.67, 16.904], [1.381, 4.214, 20.336], [9.709, 6.254, 18.919], [6.683, 0.892, 22.436], [0.306, 2.512, 20.818], [6.683, 7.886, 22.435], [3.831, 9.636, 24.44], [2.684, 0.885, 24.015], [0.163, 4.488, 18.704], [5.27, 6.135, 22.919], [9.41, 5.712, 16.876], [2.685, 7.885, 24.018], [6.64, 9.64, 24.39], [8.206, 0.859, 18.541], [1.434, 4.388, 22.43], [8.097, 9.452, 20.09], [7.935, 7.886, 24.019], [9.084, 2.635, 24.44], [9.404, 0.886, 22.625], [8.072, 6.051, 20.076], [5.743, 4.598, 18.676], [3.831, 2.634, 24.443], [10.351, 9.689, 14.188], [9.081, 2.571, 16.385], [1.549, 0.901, 20.234], [6.641, 6.138, 24.392], [5.582, 9.552, 20.826], [0.424, 6.194, 20.714], [1.433, 7.886, 22.434], [0.021, 9.637, 22.915], [7.936, 0.886, 24.019], [-0.229, 3.949, 14.657], [8.564, 7.706, 15.163], [6.821, 6.044, 16.484], [1.015, 0.907, 17.244], [6.39, 9.204, 14.736], [8.376, 7.7, 17.899], [5.577, 0.836, 18.976], [1.259, 10.507, 16.253], [3.264, 4.608, 16.843], [8.721, 2.97, 14.405], [8.979, 2.497, 12.556], [1.148, 2.237, 17.128], [6.666, 2.902, 17.258], [5.923, 0.695, 16.247], [5.865, 4.368, 16.421], [7.624, 1.268, 16.747], [1.946, 10.103, 14.493], [8.674, 10.0, 16.539], [4.768, 9.798, 15.477], [7.3, 3.992, 14.963], [3.1, 7.807, 19.179], [0.472, 0.378, 18.452], [4.696, 3.904, 14.965], [5.678, 7.921, 18.837], [8.491, 9.558, 14.472], [8.108, 1.072, 14.739]]}, "run_times": ["melt and quench of 2 cells with the learned potential PET-MAD, 64 runs (170 atoms): 2,229 to 7,857 s each on 4 vCPUs (AMD EPYC, Intel Xeon).", "r²SCAN relaxation, 128 runs (170 atoms): 117 to 1,176 s each on 16 vCPUs (AMD EPYC, Intel Xeon).", "HSE06 single point, 4 runs (170 atoms): 427 to 1,407 s each on 16 vCPUs (AMD EPYC, Intel Xeon)."]}